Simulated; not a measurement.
{"formula": "Mg5Sn2", "space_group": "Ibam", "property": "relaxed structure and formation energy", "method": {"name": "r²SCAN", "program": "dft", "known_error": "On alloys and other crystals with few anions or none in our tests, it missed measured formation enthalpies by 0.05 eV per atom and volumes by 1.5% on average. Its competing phases and elements may have used any of our builds. Put on one zero, their energies agreed within 0.13 meV per atom in nine of ten, but about one magnetic run in fifty ended in another state."}, "notes": ["A learned potential took the relaxation's first steps, and DFT finished it. No distortion of lower symmetry was looked for, except any that an order of spins or orbitals brings, so the crystal may be unstable against one.", "The values with spin–orbit coupling rest on a further run, with no atom moved. All the others leave it out.", "The hull is built from a list of measured and predicted phases of these elements, in the same method. Most of those were relaxed by a learned potential and then loosely by DFT, which in a few left the potential's cell as it was.", "The states at the Fermi level are averaged over about 0.1 eV.", "A label such as Mg1 counts that element's sites, in the structure's order.", "The formation energy is relative to hcp Mg and grey Sn.", "r²SCAN puts grey tin, the reference for Sn, about 0.1 eV per atom too far below white tin, the metal (against the real difference in Mehl et al., arXiv:2010.07168). So a metal's formation energy can be about 0.1 eV too high for each Sn atom, as our fit to measured intermetallics also finds, with a wide scatter. That changes its energy above the hull only where elemental Sn is a competing phase."], "structure": {"cell": {"a": 7.305, "b": 14.08, "c": 6.277}, "sites": [["Mg", "4a", 0, 0, 0.25], ["Mg", "8g", 0, 0.229, 0.25], ["Mg", "8j", 0.1716, 0.4091, 0], ["Sn", "8j", 0.227, 0.6227, 0]], "relaxed_in": "r²SCAN", "before_relaxation": {"source": "a calculated one, made by putting other elements into a structure from the Materials Project or the Crystallography Open Database and relaxing it with the learned potential PET-OMat", "space_group": "Ibam", "cell": {"a": 7.417, "b": 14.189, "c": 6.286}, "sites": [["Mg", "4a", 0, 0, 0.25], ["Mg", "8g", 0, 0.2309, 0.25], ["Mg", "8j", 0.1698, 0.4109, 0], ["Sn", "8j", 0.2278, 0.6235, 0]]}}, "values": {"formation_energy_eV_per_atom": -0.138, "energy_above_hull_meV_per_atom": 85, "cohesive_energy_eV_per_atom": 2.29, "band_gap_eV": 0.0, "states_at_fermi_level_per_eV_per_atom": 0.36, "unenhanced_sommerfeld_coefficient_mJ_per_K2_per_mol_of_atoms": 0.85, "density_g_per_cm3": 3.69, "volume_Å3_per_atom": 23.06, "magnetic_order": "none", "formation_energy_with_spin_orbit_eV_per_atom": -0.138, "band_gap_with_spin_orbit_eV": 0.0, "states_at_fermi_level_with_spin_orbit_per_eV_per_atom": 0.36, "dimensions_of_bonding": 3, "is_polar": false, "nearest_neighbours_Å": {"Mg–Sn": 2.95}, "neighbours": {"Mg1": "4 Sn at 3.07 Å and 8 Mg (6 at 3.14 and 2 at 3.22 Å)", "Mg2": "4 Sn (2 at 2.95 and 2 at 3.09 Å) and 7 Mg at 3.14 to 3.46 Å", "Mg3": "4 Sn (1 at 2.95, 1 at 3.03 and 2 at 3.20 Å) and 7 Mg at 3.14 to 3.58 Å", "Sn": "10 Mg at 2.95 to 3.20 Å"}, "lowest_mixture_of_other_formulas": [{"formula": "Mg2Sn", "space_group": "Fm-3m", "share_of_atoms": 0.857, "formation_energy_eV_per_atom": -0.26, "structure_is_from": "the Materials Project"}, {"formula": "Mg", "share_of_atoms": 0.143}], "energy_above_that_mixture_meV_per_atom": 85}, "notes_on_the_results": {"notes": ["Another structure of this formula, one from Alexandria in space group Cmcm, lies 1 meV per atom above the crystal, which counts as a tie, and its volume is about 3% larger.", "No moments survive from a start with parallel spins."]}, "run_times": {"relaxation_and_ground_state": ["The learned potential PET-MAD, first guess at the structure, which DFT may not use (14 atoms): 15 s on 4 vCPUs (Intel Xeon).", "r²SCAN single point, 2 runs (14 atoms): 12 s (120 k-points, light settings) and 17 s (32 k-points, spin-polarised) on 4 vCPUs (AMD EPYC).", "r²SCAN single point, 2 runs (14 atoms): 9 s (120 k-points, spin-polarised, light settings) and 10 s (320 k-points) on 16 vCPUs (AMD EPYC).", "r²SCAN relaxation, 2 runs (14 atoms, 5 steps): 10 s (120 k-points) and 19 s (320 k-points) on 16 vCPUs (AMD EPYC).", "r²SCAN single point with band energies (14 atoms, 147 k-points, bands at 132 k-points): 20 s on 16 vCPUs (AMD EPYC).", "r²SCAN single point with density of states (14 atoms, 64 k-points, 512-point k-mesh for the density of states): 11 s on 16 vCPUs (AMD EPYC).", "r²SCAN+SOC single point with density of states (14 atoms, 64 k-points, 512-point k-mesh for the density of states): 25 s on 16 vCPUs (AMD EPYC).", "Together these used 31 vCPU-minutes."]}}